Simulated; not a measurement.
{"material": "amorphous SiO₂/largely crystalline HfO₂ with an oxide layer of 50% Ga and 50% Sr", "family": "dipole layers between amorphous silica and largely crystalline hafnia", "design": {"dopant": "Sr", "codopant": "Ga", "share": 50}, "added_cations_1e14_per_cm2": {"Ga": 3.63, "Sr": 3.63}, "method": "Learned potentials made this structure. NEP89 quenched the two films, and PET-MAD relaxed them, and then, with every mass set to 25 u, melted the middle of the stack at 5000 K, held it at 3200 K for 4.5 ps, cooled it to 1400 K in 9 ps and then to 100 K, and relaxed it. r²SCAN at 500 eV (PAW, Γ point, dipole correction) then relaxed it for up to 12 steps, towards 0.12 eV/Å. Atoms tagged 0 stayed where the potentials put them, and those tagged 2 moved as one body. The undoped stacks' and crystalline oxides' values were calculated beforehand in the DFT code, with the same PAW files. A threshold shift is the vacuum step of a blank, which is the same stack with a layer of HfO₂, less this stack's.", "check_against_measurements": "This method missed its check: for six elements, differences between mean shifts were 0.32 V off, where 0.25 was allowed and predicting no change gives 0.44. That supports a large change's direction, and not its size. The other quantities are unchecked. No measured shift was compared for Ga. Measured with Sr alone, in other stacks: the most negative of five caps of unknown dose (Kirsch et al., Applied Physics Letters, 2008), whose shifts were 0.25 to 0.6 V in size (Sivasubramani et al., VLSI Symposium 2007).", "limits": "There is no silicon channel, gate metal or fixed charge, and the layer was put at the interface by hand. The potentials have no explicit long-range electrostatics. PET-MAD's energies favour large dipoles more than r²SCAN's do, so it probably exaggerates differences between layers. The slab's free faces can set its gap. The melt's height is fixed by an assumed volume for each oxide, which the added thickness mostly repeats.", "note": "This is one small glass. Its step scatters from glass to glass by 0.6 to 1.2 V, depending on the layer, so only the mean of many is a prediction. A state's shares are as the DFT code divides it among the atoms, and another division would give other shares.", "zero_of_the_shifts": "The blank only adds HfO₂ to HfO₂, which should shift nothing, yet its vacuum step lies 0.26 ± 0.05 V from that of the stack with no layer, for an unknown cause. So the zero of these shifts is unsure by about that much, and those from the blank were mostly more negative than the measured ones.", "threshold_shift_of_all_cells_V": {"mean": -0.615, "standard_error": 0.08, "cells": 128, "mean_from_the_stack_with_no_layer": -0.35}, "r2SCAN": {"vacuum_step_hafnia_less_silica_eV": -1.179, "slab_gap_eV": 4.437, "highest_filled_state_shares": {"O": 0.95, "Si": 0.0, "Hf": 0.05, "Sr": 0.0, "Ga": 0.0}, "lowest_empty_state_shares": {"O": 0.54, "Si": 0.04, "Hf": 0.1, "Sr": 0.04, "Ga": 0.28}, "threshold_shift_V": -0.748, "largest_force_left_eV_per_angstrom": 0.083, "dopants": {"Ga": {"effective_coordination_number": 3.94, "oxygen_bond_angstrom": 1.859, "share_of_its_oxygens_on_Si": 0.42, "share_of_its_oxygens_on_Hf": 0.42}, "Sr": {"effective_coordination_number": 5.37, "oxygen_bond_angstrom": 2.571, "share_of_its_oxygens_on_Si": 0.43, "share_of_its_oxygens_on_Hf": 0.57}}, "Si_O_Si_bridges": 43, "oxygens_on_one_Si": 10, "O_O_bonds": 0}, "structure_from_the_learned_potentials": {"cell_angstrom": [10.5, 10.5, 29.0], "elements": "O O O O Si O O Si Si Si O O Si O O O O Si Si O O O O O Si Si O Si O O O O O Si Si Si O Si Si Si Si O O O O O O Si O O O O O O O O O O Si Si Si O O Si O O Si O O O Si O O O O O Hf O O Hf O O O O Hf O O O O O O O Hf O Hf O Hf O O Hf O O Hf Hf Hf Hf O Hf Hf O O Hf O O Hf O O O O O O Hf Hf O Hf O O O O O Hf Hf Hf O O Hf O Hf O O Hf O O O Sr O O O Ga O Ga Sr O Sr O Ga Ga O O Sr O O", "tags": "101101000001100010010001011001010111111110001101100101011110111010010001211112222122122111112211122211121112211212122121211121121212222212211222111111111111111111", "positions_angstrom": [[1.906, 6.587, 10.964], [8.428, 9.501, 7.531], [1.272, 2.626, 9.668], [1.72, 6.19, 13.808], [6.46, 1.243, 6.055], [6.57, 6.707, 11.703], [7.334, 5.438, 5.772], [0.918, 10.482, 6.569], [5.293, 10.36, 8.3], [8.407, 6.592, 6.23], [3.147, 2.494, 6.138], [6.8, 9.414, 12.148], [6.512, 8.258, 11.077], [2.041, 4.934, 6.108], [6.105, 4.55, 8.022], [6.341, 0.931, 7.647], [5.294, 0.133, 9.879], [0.314, 2.493, 8.382], [7.405, 8.448, 8.227], [1.525, 9.673, 10.551], [0.814, 1.424, 7.292], [8.409, 8.034, 5.4], [5.873, 8.886, 7.838], [4.755, 5.279, 10.179], [0.693, 5.272, 6.976], [2.121, 2.174, 13.152], [7.264, 0.586, 14.147], [3.574, 0.929, 6.183], [9.287, 2.164, 8.775], [5.262, 2.77, 9.891], [3.861, 0.274, 7.659], [2.416, 0.743, 12.455], [2.281, 0.068, 5.671], [0.407, 9.329, 9.406], [2.42, 6.856, 12.517], [6.143, 0.07, 13.124], [7.269, 6.258, 15.392], [0.776, 6.353, 9.813], [9.07, 1.377, 10.165], [8.668, 6.104, 16.196], [1.6, 9.823, 12.186], [7.872, 6.982, 7.722], [10.147, 10.115, 5.62], [5.003, 0.852, 5.385], [5.007, 9.786, 13.943], [10.438, 7.777, 9.72], [0.218, 3.897, 7.641], [5.901, 1.46, 10.604], [0.25, 9.971, 13.094], [9.927, 5.966, 6.205], [1.153, 6.205, 8.204], [4.949, 7.99, 10.574], [7.592, 0.254, 5.394], [3.974, 6.327, 12.469], [3.555, 4.084, 8.149], [7.514, 1.371, 10.504], [6.322, 3.496, 15.084], [5.704, 5.882, 17.668], [0.558, 3.407, 10.915], [6.264, 4.364, 6.39], [4.993, 6.468, 11.229], [9.743, 10.415, 9.873], [0.124, 4.916, 10.403], [4.898, 4.13, 9.062], [9.797, 2.388, 11.29], [6.743, 2.852, 5.94], [3.355, 4.049, 6.523], [1.632, 3.37, 12.124], [0.94, 9.397, 7.773], [4.732, 4.597, 5.834], [8.635, 9.6, 5.922], [7.512, 8.488, 9.833], [4.582, 9.559, 21.8], [8.458, 0.809, 19.851], [9.666, 0.557, 15.971], [5.645, 2.628, 17.978], [9.759, 4.234, 18.243], [7.351, 0.812, 23.559], [2.054, 9.557, 21.594], [0.811, 2.559, 23.182], [7.351, 7.815, 23.571], [0.412, 6.087, 17.922], [7.351, 4.308, 23.566], [4.908, 4.313, 23.608], [4.48, 0.86, 18.248], [4.908, 7.807, 23.611], [4.587, 2.561, 21.795], [8.438, 7.756, 19.92], [8.422, 2.541, 17.884], [0.673, 4.293, 19.701], [3.169, 4.344, 19.948], [0.862, 2.11, 14.233], [6.056, 2.56, 23.188], [9.83, 9.558, 21.802], [4.385, 4.28, 18.313], [5.923, 7.748, 19.529], [7.078, 2.547, 19.453], [4.909, 0.812, 23.611], [7.302, 6.068, 21.61], [6.055, 9.559, 23.192], [3.134, 6.123, 17.967], [4.094, 8.161, 16.09], [9.738, 0.783, 18.06], [0.806, 6.06, 23.184], [1.777, 2.538, 19.469], [1.818, 9.569, 19.495], [8.418, 9.516, 17.968], [3.468, 7.809, 22.079], [6.051, 6.06, 23.192], [0.432, 2.624, 17.773], [3.136, 2.591, 18.01], [8.715, 7.811, 22.093], [3.211, 9.635, 18.059], [7.301, 9.561, 21.606], [7.001, 6.034, 19.477], [4.585, 6.061, 21.792], [10.164, 4.313, 23.613], [4.482, 0.998, 16.119], [2.104, 7.813, 23.558], [3.186, 0.848, 19.945], [9.831, 6.063, 21.798], [1.807, 6.087, 19.502], [7.038, 9.573, 19.462], [0.658, 0.809, 19.567], [3.471, 4.311, 22.076], [3.201, 7.83, 19.899], [0.459, 9.427, 17.883], [2.058, 2.562, 21.594], [5.909, 4.357, 19.756], [2.105, 4.306, 23.551], [4.388, 7.89, 18.087], [3.473, 0.81, 22.077], [8.719, 4.312, 22.091], [10.164, 0.811, 23.611], [9.834, 2.563, 21.799], [0.81, 9.557, 23.183], [0.674, 7.812, 19.804], [8.722, 0.811, 22.088], [2.104, 0.807, 23.547], [8.461, 4.318, 19.868], [9.758, 7.851, 18.342], [2.055, 6.066, 21.598], [10.162, 7.808, 23.615], [7.307, 2.565, 21.604], [7.385, 9.22, 15.708], [5.929, 0.81, 19.717], [8.347, 6.031, 17.862], [5.568, 1.301, 12.181], [5.894, 5.121, 15.887], [5.744, 9.614, 17.822], [0.518, 0.322, 14.742], [1.734, 4.249, 15.377], [4.16, 4.324, 16.144], [8.502, 2.488, 14.923], [9.456, 7.525, 16.131], [3.863, 9.876, 15.343], [4.687, 2.646, 15.297], [3.352, 2.774, 14.006], [2.042, 10.012, 15.314], [1.581, 7.743, 15.73], [2.394, 8.492, 12.723], [9.5, 4.707, 16.019]]}, "structure_after_r2SCAN": {"cell_angstrom": [10.5, 10.5, 29.0], "elements": "O O O O Si O O Si Si Si O O Si O O O O Si Si O O O O O Si Si O Si O O O O O Si Si Si O Si Si Si Si O O O O O O Si O O O O O O O O O O Si Si Si O O Si O O Si O O O Si O O O O O Hf O O Hf O O O O Hf O O O O O O O Hf O Hf O Hf O O Hf O O Hf Hf Hf Hf O Hf Hf O O Hf O O Hf O O O O O O Hf Hf O Hf O O O O O Hf Hf Hf O O Hf O Hf O O Hf O O O Sr O O O Ga O Ga Sr O Sr O Ga Ga O O Sr O O", "tags": "101101000001100010010001011001010111111110001101100101011110111010010001211112222122122111112211122211121112211212122121211121121212222212211222111111111111111111", "positions_angstrom": [[1.932, 6.597, 10.884], [8.428, 9.501, 7.531], [1.263, 2.642, 9.66], [1.677, 6.186, 13.678], [6.46, 1.243, 6.055], [6.584, 6.737, 11.721], [7.334, 5.438, 5.772], [0.918, 10.482, 6.569], [5.293, 10.36, 8.3], [8.407, 6.592, 6.23], [3.147, 2.494, 6.138], [6.843, 9.469, 12.075], [6.533, 8.271, 11.061], [2.041, 4.934, 6.108], [6.105, 4.55, 8.022], [6.341, 0.931, 7.647], [5.308, 0.126, 9.872], [0.314, 2.493, 8.382], [7.405, 8.448, 8.227], [1.575, 9.667, 10.458], [0.814, 1.424, 7.292], [8.409, 8.034, 5.4], [5.873, 8.886, 7.838], [4.791, 5.272, 10.19], [0.693, 5.272, 6.976], [2.157, 2.222, 13.011], [7.245, 0.689, 14.011], [3.574, 0.929, 6.183], [9.287, 2.164, 8.775], [5.258, 2.76, 9.84], [3.861, 0.274, 7.659], [2.435, 0.784, 12.314], [2.281, 0.068, 5.671], [0.402, 9.332, 9.383], [2.42, 6.871, 12.434], [6.136, 0.124, 13.016], [7.255, 6.4, 15.077], [0.756, 6.372, 9.791], [9.076, 1.382, 10.167], [8.659, 6.225, 15.867], [1.625, 9.854, 12.082], [7.872, 6.982, 7.722], [10.147, 10.115, 5.62], [5.003, 0.852, 5.385], [5.028, 9.779, 13.794], [10.417, 7.79, 9.712], [0.218, 3.897, 7.641], [5.904, 1.474, 10.559], [0.239, 10.026, 12.916], [9.927, 5.966, 6.205], [1.153, 6.205, 8.204], [4.977, 7.991, 10.545], [7.592, 0.254, 5.394], [3.979, 6.36, 12.44], [3.555, 4.084, 8.149], [7.518, 1.385, 10.504], [6.372, 3.618, 14.825], [5.705, 6.004, 17.354], [0.536, 3.453, 10.88], [6.264, 4.364, 6.39], [5.018, 6.481, 11.219], [9.754, 10.424, 9.877], [0.079, 4.954, 10.379], [4.898, 4.13, 9.062], [9.792, 2.419, 11.281], [6.743, 2.852, 5.94], [3.355, 4.049, 6.523], [1.65, 3.447, 12.036], [0.94, 9.397, 7.773], [4.732, 4.597, 5.834], [8.635, 9.6, 5.922], [7.54, 8.479, 9.823], [4.541, 9.677, 21.465], [8.426, 0.926, 19.529], [9.624, 0.66, 15.708], [5.634, 2.736, 17.656], [9.726, 4.35, 17.92], [7.31, 0.93, 23.225], [2.012, 9.675, 21.259], [0.77, 2.677, 22.847], [7.309, 7.933, 23.237], [0.407, 6.199, 17.593], [7.309, 4.426, 23.231], [4.866, 4.431, 23.274], [4.464, 0.968, 17.941], [4.866, 7.925, 23.276], [4.545, 2.679, 21.46], [8.411, 7.86, 19.596], [8.41, 2.662, 17.572], [0.63, 4.408, 19.378], [3.132, 4.449, 19.62], [0.898, 2.163, 14.081], [6.014, 2.678, 22.854], [9.788, 9.676, 21.468], [4.378, 4.398, 18.0], [5.9, 7.856, 19.223], [7.054, 2.664, 19.126], [4.867, 0.93, 23.276], [7.26, 6.186, 21.276], [6.013, 9.677, 22.857], [3.12, 6.203, 17.657], [4.048, 8.202, 15.82], [9.709, 0.902, 17.758], [0.764, 6.178, 22.85], [1.755, 2.664, 19.131], [1.791, 9.688, 19.159], [8.401, 9.62, 17.669], [3.426, 7.927, 21.745], [6.009, 6.178, 22.857], [0.423, 2.76, 17.43], [3.114, 2.723, 17.664], [8.673, 7.929, 21.758], [3.198, 9.747, 17.741], [7.259, 9.679, 21.272], [6.984, 6.148, 19.149], [4.543, 6.179, 21.457], [10.122, 4.431, 23.278], [4.486, 1.089, 15.841], [2.063, 7.931, 23.223], [3.151, 0.978, 19.61], [9.789, 6.181, 21.464], [1.778, 6.192, 19.176], [7.01, 9.68, 19.141], [0.636, 0.936, 19.234], [3.429, 4.429, 21.742], [3.166, 7.939, 19.567], [0.439, 9.54, 17.568], [2.016, 2.68, 21.259], [5.877, 4.476, 19.438], [2.063, 4.424, 23.216], [4.368, 7.977, 17.79], [3.431, 0.928, 21.742], [8.677, 4.43, 21.757], [10.122, 0.929, 23.276], [9.792, 2.681, 21.464], [0.768, 9.675, 22.849], [0.645, 7.922, 19.484], [8.68, 0.929, 21.754], [2.062, 0.925, 23.213], [8.425, 4.446, 19.536], [9.74, 7.966, 18.03], [2.013, 6.184, 21.263], [10.12, 7.926, 23.281], [7.265, 2.683, 21.27], [7.368, 9.266, 15.448], [5.906, 0.923, 19.398], [8.337, 6.157, 17.531], [5.522, 1.352, 12.116], [5.89, 5.256, 15.565], [5.723, 9.712, 17.509], [0.507, 0.389, 14.552], [1.75, 4.251, 15.273], [4.192, 4.438, 15.846], [8.541, 2.605, 14.592], [9.446, 7.644, 15.81], [3.839, 9.939, 15.141], [4.763, 2.741, 15.052], [3.402, 2.83, 13.811], [2.032, 10.09, 15.094], [1.546, 7.806, 15.479], [2.379, 8.508, 12.652], [9.472, 4.822, 15.702]]}, "run_times": ["melt and quench of 2 cells with the learned potential PET-MAD, 64 runs (162 atoms): 2,303 to 5,479 s each on 4 vCPUs (AMD EPYC, Intel Xeon).", "r²SCAN relaxation, 128 runs (162 atoms): 106 to 926 s each on 16 vCPUs (AMD EPYC, Intel Xeon).", "HSE06 single point, 4 runs (162 atoms): 407 to 569 s each on 16 vCPUs (AMD EPYC)."]}